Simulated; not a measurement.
{"material": "amorphous Si₈₄Ba₆Al₅B₅ oxynitride with 41% N", "nominal_atomic_percent": {"Al": 1.95, "B": 1.95, "Ba": 2.34, "N": 25.04, "O": 36.03, "Si": 32.7}, "how_its_cells_were_made": "The learned potential PET-MAD-S 1.6 cooled 6 melts of about 102 atoms (starting temperature 4000 to 4300 K) at 110 to 120 K/ps, with its pressure corrected to DFT's, to 45% of their starting temperature, and then to 300 K in a few ps. VASP, in r²SCAN+rVV10 without spin, then relaxed each glass's atoms and volume at 0 K. Springs kept the hot anions from pairing. So fast a quench leaves more disorder than a real glass has, and the composition may really crystallise or unmix.", "cell": "Number 1 of 6. One cell's values scatter about the glass's.", "atoms_in_the_cell": {"Al": 2, "B": 2, "Ba": 2, "N": 26, "O": 37, "Si": 34}, "structure": {"method": "A learned potential's quench, last relaxed in r²SCAN+rVV10 by our DFT code.", "cubic_cell_side_angstrom": 11.018, "positions_angstrom": {"Al": [[8.58, 2.67, 5.42], [2.42, 1.03, 1.18]], "B": [[9.19, 9.04, 1.91], [6.65, 1.83, 0.97]], "Ba": [[3.49, 8.72, 6.66], [9.44, 5.93, 4.48]], "N": [[0.57, 0.22, 8.61], [0.54, 1.92, 6.45], [9.28, 2.02, 8.06], [2.48, 0.26, 5.84], [0.53, 8.76, 10.29], [5.93, 4.03, 4.2], [7.54, 1.2, 10.98], [4.99, 7.57, 10.71], [3.18, 0.32, 2.81], [6.02, 10.92, 3.63], [6.51, 7.91, 2.24], [8.43, 3.39, 3.71], [3.95, 6.72, 2.28], [6.97, 1.93, 5.78], [7.68, 6.9, 10.87], [8.15, 10.04, 1.76], [9.94, 0.16, 10.47], [10.37, 10.35, 6.03], [4.3, 2.54, 5.5], [1.46, 7.9, 2.08], [5.6, 0.81, 1.13], [5.73, 4.46, 7.0], [3.17, 1.33, 7.93], [1.48, 10.62, 0.57], [0.08, 7.91, 4.77], [9.12, 8.31, 6.75]], "O": [[0.73, 8.26, 7.52], [6.83, 3.03, 1.58], [9.4, 4.75, 10.32], [5.05, 2.81, 9.1], [6.72, 9.59, 10.57], [8.68, 10.5, 8.23], [2.63, 6.37, 0.01], [10.45, 9.51, 1.75], [0.4, 6.24, 9.38], [6.99, 8.07, 8.54], [9.75, 1.59, 4.51], [4.21, 5.24, 9.32], [10.71, 3.63, 2.57], [4.92, 6.47, 4.98], [3.35, 4.56, 3.83], [9.06, 7.65, 2.15], [2.69, 7.56, 8.92], [7.57, 10.3, 5.72], [4.91, 9.5, 1.72], [5.15, 0.31, 9.47], [2.38, 9.28, 4.24], [0.23, 3.92, 8.39], [7.18, 6.64, 6.23], [0.68, 4.04, 11.0], [0.74, 0.38, 3.93], [2.41, 6.81, 4.44], [4.59, 2.36, 2.75], [5.11, 0.08, 6.23], [9.47, 1.43, 1.85], [1.85, 2.54, 1.8], [6.79, 4.72, 9.54], [7.54, 5.43, 2.29], [1.55, 5.24, 2.09], [4.9, 6.96, 7.54], [9.64, 3.84, 6.19], [3.18, 1.6, 10.7], [8.66, 6.14, 8.37]], "Si": [[5.87, 3.23, 5.8], [4.06, 1.55, 9.39], [8.85, 0.4, 0.74], [4.36, 3.33, 3.97], [10.94, 4.73, 9.76], [2.37, 6.52, 1.57], [5.63, 6.11, 6.43], [6.58, 8.04, 10.11], [3.85, 1.14, 6.35], [3.74, 6.68, 9.87], [0.52, 10.54, 10.18], [0.84, 9.08, 1.0], [3.77, 6.13, 3.9], [7.7, 6.9, 1.59], [1.44, 8.0, 3.85], [9.73, 0.64, 8.81], [1.02, 7.69, 9.07], [2.28, 10.9, 4.13], [9.65, 2.49, 3.01], [4.79, 0.73, 2.64], [4.96, 7.86, 1.47], [7.08, 3.95, 2.91], [8.12, 5.58, 9.81], [0.98, 3.81, 1.56], [1.58, 0.91, 7.39], [10.95, 0.76, 5.29], [8.82, 10.0, 6.71], [6.52, 9.69, 2.37], [7.99, 7.32, 7.5], [6.21, 0.1, 10.67], [10.43, 2.96, 7.35], [5.43, 4.32, 8.74], [6.45, 0.35, 5.28], [10.75, 8.62, 6.22]]}}, "density": {"method": "The volume that VASP's r²SCAN+rVV10 gave after the learned potential's quench.", "known_error": "It was 4% from the measured density (root mean square) in 45 oxide glasses and dense films.", "g_per_cm3": 2.81}, "thermal_conductivity": {"method": "Calculated by the harmonic theory of Allen and Feldman, in r²SCAN+rVV10 without spin, by our plane-wave PAW DFT code. That relaxed the cell's atoms again at its volume, to 0.003 eV/Å, and found its force constants by perturbation theory, at 500 eV and Γ. They were interpolated to 4×4×4 wavevectors, with the long-ranged forces of the Born charges. A mode's diffusivity sums its couplings to the others by the heat flux, and we gave that sum's delta function a Gaussian's standard deviation of 1.6 meV, which is four spacings of the lower half of the modes. The modes have Bose–Einstein statistics, and the structure is frozen at every temperature. Anharmonicity, the long free paths of sound waves, any electrons' heat and a film's interfaces are left out.", "known_error": "It usually reads low, and it failed its check on films. For about 55 bulk oxide glasses at room temperature, it gave a median 0.8 of the measured value, and 0.65 to 1.1 for eight in ten. About a quarter of those were measured as diffusivities, which we multiplied by our own heat capacities. For 19 oxide and nitride films the median was 0.8 too, but that range was 0.5 to 1.6, and it predicted the changes between one laboratory's films no better than assuming none. In–Zn and In–Ga–Zn oxides read 0.45 to 0.75, and no oxide of Hf or Zr could be checked. Other temperatures are nearly unchecked, and the cold values can be much lower still, as Si₃N₄'s was at 100 K.", "at_300_k_w_per_m_k": 1.07, "along_x_y_and_z_at_300_k_w_per_m_k": [1.05, 1.12, 1.04], "by_temperature_w_per_m_k": {"100 K": 0.445, "150 K": 0.678, "200 K": 0.849, "250 K": 0.975, "300 K": 1.07, "400 K": 1.2, "500 K": 1.28, "600 K": 1.33}}, "dielectric_response": {"method": "Perturbation theory in r²SCAN+rVV10 by our DFT code, on a shifted 2×2×2 mesh, with the ions' part from the harmonic modes at Γ. One soft mode can dominate that part in a cell.", "known_error": "These weren't themselves checked against measurements. In 356 oxide cells both constants were a median 2% above those of a method in VASP, whose static constant erred by about 25% against measured oxides. That one was 1.6 to 1.8 times too high for five of nine films with much La or Zr, and only 0.4 to 0.6 of the four highest measured constants, those of Nb₂O₅, SrTa₂O₆, LaLuO₃ and a bismuth borate.", "electronic_dielectric_constant": 2.93, "static_dielectric_constant": 6.62, "mean_born_charges_e": {"Al": 2.79, "B": 2.02, "Ba": 2.73, "N": -2.16, "O": -1.85, "Si": 3.22}}, "run_times": ["r²SCAN+rVV10 relaxation, perturbation theory with a field and Allen–Feldman sums in our DFT code (103 atoms): 392 s on 16 vCPUs (AMD EPYC)."]}